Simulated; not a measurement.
{"material": "Ruddlesden–Popper Sr₃Ti₂O₇ with 4 Ba for Sr in 2 formula units, in the lowest arrangement found, stress-free", "wanted": "its permittivity, soft modes and gap, as a capacitor's dielectric", "series": ["Ruddlesden–Popper Sr₃Ti₂O₇ with n times 1 Ba for Sr, in the lowest arrangement found, stress-free: the share changes", "Ruddlesden–Popper Sr₃Ti₂O₇ with 4 M for Sr in 2 formula units, in the lowest arrangement found, stress-free: M changes"], "method": "Plane-wave PAW DFT in VASP 6.6.1 (a patched build, r10), at 0 K and without spin, in a neutral periodic cell, Sr₂Ba₄Ti₄O₁₄. It has a cutoff of 600 eV, mostly the GW potentials, a correction for Pulay stress, and 16 k-points, moved a quarter of a step off Γ. The learned potential PET-MAD relaxed all 6 distinct arrangements of the added and missing atoms. It then searched for distortions from 190 shaken starts, and PBEsol relaxed its lowest 6 minima and went on from the lowest. The arrangements had two searches, of which the second and longer favoured symmetric ones, and replaced the first only if PBEsol put it 3 meV per formula unit lower. As the cell repeats, its remaining Sr atoms form endless sheets of sites under 4 Å apart. Each functional relaxed the atoms and the lattice itself, and went on downhill wherever a vibration at Γ was unstable, alone or with a strain, whose stiffness was taken from the learned potential. So only distortions with this cell's period were tried. Force constants are by central differences: along all 69 directions in PBEsol, and along the soft and polar ones (13 in r²SCAN+rVV10 and 16 in the LDA) in the others, with PBEsol's between the rest. Optical permittivities and Born charges are by perturbation theory, which VASP doesn't have for meta-GGAs. So each permittivity that is labelled r²SCAN+rVV10 has that functional's structure and forces, but PBEsol's optical part and Born charges on that structure. For fields of 1 MV/cm, the atoms are relaxed at fixed strain under the field's forces on their zero-field Born charges, with the symmetry that the field leaves. Gaps are on a finer mesh through Γ. A hybrid's is for the r²SCAN+rVV10 structure, as PBEsol's gap there plus the hybrid's change from it on a coarse mesh. The dielectric-dependent hybrid is PBE0 with its share of exact exchange set to 1 over PBEsol's mean optical permittivity there.", "definitions": "Permittivities are relative and at fixed strain, for one domain with classical ions at 0 K, and have no part from moving walls, hopping defects or carriers. a, b and c are the conventional axes of the ideal Ruddlesden–Popper structure, as this cell deforms them. Where it shears them, values along a, b and c are along the three perpendicular directions that lie nearest to them. A mean is a third of the trace. A numerical range is for every force constant being 0.1 eV/Å² stiffer or softer, and a permittivity is given as over a value where a direction that carries a dipole is too flat to resolve. The permittivity between two fields is the change in electric displacement over the change in field, each applied to the relaxed cell. An axis's soft mode is the lowest transverse vibration that gives at least a tenth of the ions' permittivity along it, or else the one that gives most. Where several give about a tenth, a slight change in the forces can change which that is. A negative frequency is an imaginary one. A polar distortion is one that allows a polarisation which the ions on their ideal sites wouldn't, and may be only a dopant's off-centring. Shifts are from the nearest ideal sites, less the anions' mean shift. Their polarisation has no part from the electrons, and includes that of the atoms that move around a dopant or vacancy, which isn't ferroelectricity. Space groups hold within 0.012 Å, and coordinations are Hoppe's effective ones. A cell's framework is the bonds of the cations on Ti's sites, up to 1.3 times each one's mean length. The cell counts as its phase while it keeps most of the ideal framework's bonds, gains few others, and keeps roughly its shape, so it may be tilted, distorted, or rebuilt around a dopant.", "known_errors": ["Against measurements, where the first method is judged by marks that were set beforehand. In these checks alone, a cell with any polar distortion counts as having a 1/ε of 0, since none of the measured crystals is ferroelectric.", "1/ε of titanates and KTaO₃ at room temperature, in r²SCAN+rVV10, PBEsol and the LDA: 5 values are off by a mean 46%, 61% and 32%, or with signs −43%, −61% and −12% (mark 20%). That misses. Scored again afterwards, with each polar cell's own permittivity: 5 values are off by a mean 36%, 42% and 32%, or with signs −33%, −41% and −12%.", "1/ε of rutile, titanates and BaZrO₃ under 50 K, in r²SCAN+rVV10, PBEsol and the LDA: 6 values are off by a mean 32%, 49% and 31%, or with signs −27%, −49% and −2.7% (mark 20%). That misses.", "1/ε between undoped oxides or their axes, in r²SCAN+rVV10, PBEsol and the LDA: 20 changes are off by 23%, 24% and 26% of their mean size (mark 50%); the sign is right in 20, 20 and 20 of 20 (mark 80%). That passes. Scored again afterwards, with each polar cell's own permittivity: 20 changes are off by 24%, 26% and 26% of their mean size; the sign is right in 20, 19 and 20 of 20.", "1/ε with doping or alloying, in rutile, perovskites and MgO, where Al in rutile has only a sign, in r²SCAN+rVV10, PBEsol and the LDA: 7 changes are off by 132%, 122% and 136% of their mean size (mark 50%); the sign is right in 8, 5 and 7 of 10 (mark 80%). That misses. Scored again afterwards, with each polar cell's own permittivity: 7 changes are off by 62%, 72% and 63% of their mean size; the sign is right in 8, 6 and 7 of 10.", "Whether a crystal, alloy or strained film is ferroelectric when cold, in r²SCAN+rVV10, PBEsol and the LDA: it's right in 17, 15 and 17 of 19 (mark 80%). That passes.", "SrTiO₃'s permittivity between ±1 MV/cm at room temperature, from a fit that is probably extrapolated, and which of two directions in rutile a field lowers more, in r²SCAN+rVV10, PBEsol and the LDA: 1 value is off by 39%, 54% and 17%, or with signs 39%, 54% and 17% (mark 30%); the sign is right in 1, 1 and 1 of 1 (mark 100%). That misses.", "Undoped oxides' soft modes at room temperature, in r²SCAN+rVV10, PBEsol and the LDA: 11 values are off by a mean 17%, 27% and 15%, or with signs −14%, −27% and −9% (mark 15%). That misses.", "Undoped oxides' lattice constants at room temperature, in r²SCAN+rVV10, PBEsol and the LDA: 12 values are off by a mean 0.2%, 0.3% and 1.2%, or with signs −0.2%, −0.3% and −1.2% (mark 0.5%). That passes.", "Undoped oxides' optical permittivity, which for the first method is PBEsol's on its structure, in r²SCAN+rVV10, PBEsol and the LDA: 7 values are off by a mean 15%, 16% and 15%, or with signs 15%, 16% and 15% (mark 10%). That misses.", "Undoped oxides' gaps, mostly optical ones, in HSE06, the dielectric-dependent hybrid, r²SCAN+rVV10, PBEsol and the LDA: 18 values are off by a mean 8%, 6%, 29%, 42% and 40%, or with signs −2.6%, 3.0%, −29%, −42% and −40% (mark 10%); 11 changes are off by 38%, 20%, 38%, 48% and 43% of their mean size (mark 50%); the sign is right in 10, 11, 10, 9 and 10 of 11 (mark 80%). That passes.", "A ferroelectric cell's permittivity is that of one frozen domain. So a dopant or strain that makes it more polar can lower it here, and yet raise it at room temperature, by bringing the Curie point nearer. No such permittivity has a check against measurements.", "A finer k-mesh moved a soft mode's force constant by up to 0.1 eV/Å² in rutile, anatase and SrTiO₃, which is about 3% of a permittivity of 100, and 30% of one of 1,000. Equivalent axes can differ by as much. Four cases were repeated whole on finer meshes, which moved their gaps by under 1%.", "In the first 63 repeats in Quantum ESPRESSO, with other potentials, PBEsol's 1/ε differed by a median 3%. Soft crystals differed more: KTaO₃'s permittivity was about 330 here and 2,500 there, and BaO's 109 and 75.", "A doped cell is one arrangement, and not an average over them. So the arrangement, and the cell's shape, can decide the sign of a change, and of a trend with the share.", "The learned potential slightly favours polar forms. Of the first 135 cells that were searched again from another seed, two ended lower, by 1 and 4 meV per formula unit. "], "doubts": ["Some of these results are doubtful; see the notes after them."], "static_permittivity_along_a_b_c": {"r²SCAN+rVV10": [164, 164, 27.4], "PBEsol": [170, 170, 28.5], "LDA": [1060, 1060, 27.2]}, "mean_static_permittivity": {"r²SCAN+rVV10": 118, "PBEsol": 123, "LDA": 710}, "principal_static_permittivities": {"r²SCAN+rVV10": [27.4, 117, 210], "PBEsol": [28.5, 120, 220], "LDA": [27.2, 1060, 1060]}, "optical_permittivity_along_a_b_c": {"PBEsol on the r²SCAN+rVV10 structure": [5.59, 5.59, 5.39], "PBEsol": [5.57, 5.57, 5.39], "LDA": [5.71, 5.71, 5.45]}, "along b (the most polarisable axis in PBEsol)": {"static_permittivity's_numerical_range": {"r²SCAN+rVV10": [150, 180], "PBEsol": [155, 190], "LDA": [680, 2380]}, "permittivity_between_fields_of_±1_MV_per_cm": {"r²SCAN+rVV10": 198, "PBEsol": 209, "LDA": 171}, "polarisation_gained_in_each_field_uC_per_cm2": {"r²SCAN+rVV10": [7.47, 27.49], "PBEsol": [7.84, 28.92], "LDA": [15.08, 15.08]}, "energy_stored_in_each_field_J_per_cm3": {"r²SCAN+rVV10": [3.13, 3.04], "PBEsol": [3.29, 3.28], "LDA": [4.64, 4.64]}}, "soft_mode_along_a_b_c_per_cm": {"r²SCAN+rVV10": [81, 81, 172], "PBEsol": [73, 73, 165], "LDA": [39, 39, 172]}, "its_share_of_the_ions'_permittivity": {"r²SCAN+rVV10": [0.41, 0.41, 0.36], "PBEsol": [0.4, 0.4, 0.33], "LDA": [0.96, 0.96, 0.41]}, "the_cell's_lowest_and_highest_optical_vibration_per_cm": {"PBEsol": [71, 780]}, "gap_eV": {"r²SCAN+rVV10": 2.5, "PBEsol": 2.09, "LDA": 1.94, "HSE06": 3.63, "dielectric-dependent hybrid": 3.74}, "dielectric-dependent_hybrid's_share_of_exact_exchange": 0.181, "space_group": {"r²SCAN+rVV10": "Fmm2, with a polar distortion", "PBEsol": "Fmm2, with a polar distortion", "LDA": "I4/mmm"}, "a_b_c_A": {"r²SCAN+rVV10": [3.959, 3.959, 21.071], "PBEsol": [3.95, 3.95, 20.978], "LDA": [3.908, 3.908, 20.809]}, "angles_deg": {"r²SCAN+rVV10": [90.0, 90.0, 90.1], "PBEsol": [90.0, 90.0, 90.1], "LDA": [90.0, 90.0, 90.0]}, "volume_per_formula_unit_A3": {"r²SCAN+rVV10": 165.13, "PBEsol": 163.68, "LDA": 158.91}, "mean_polar_shift_of_Ti_along_a_b_c_A": {"r²SCAN+rVV10": [-0.055, 0.055, 0.0], "PBEsol": [-0.057, 0.057, 0.0], "LDA": [0.0, 0.0, 0.0]}, "polarisation_of_the_ions'_shifts_by_formal_charges_uC_per_cm2": {"r²SCAN+rVV10": 8.8, "PBEsol": 9.5, "LDA": 0.0}, "mean_angle_at_the_anions_that_join_octahedra_deg": {"r²SCAN+rVV10": 176.1, "PBEsol": 175.9, "LDA": 178.2}, "what_explains_them_in_r²SCAN+rVV10": {"by_element": {"Ba": {"mean_bond_A": 2.783, "shortest_bond_A": 2.758, "coordination": 9.0, "largest_shift_A": 0.04, "mean_PBEsol_born_charge_along_a_b_c_e": [2.71, 2.71, 3.03]}, "Sr": {"mean_bond_A": 2.765, "shortest_bond_A": 2.719, "coordination": 11.9, "largest_shift_A": 0.07, "mean_PBEsol_born_charge_along_a_b_c_e": [2.59, 2.59, 2.24]}, "Ti": {"mean_bond_A": 1.965, "shortest_bond_A": 1.92, "coordination": 5.9, "largest_shift_A": 0.1, "mean_PBEsol_born_charge_along_a_b_c_e": [6.7, 6.7, 5.73]}, "O": {"largest_shift_A": 0.12, "mean_PBEsol_born_charge_along_a_b_c_e": [-3.06, -3.06, -2.82]}}, "framework's_bonds": {"ideal": 24, "lost": 0, "new": 0}, "valence_edge": {"over_the_mean_potential_at_the_oxygen_cores_eV": 121.93, "elements'_shares": {"O": 0.97}}, "conduction_edge": {"over_the_mean_potential_at_the_oxygen_cores_eV": 124.43, "elements'_shares": {"Ti": 0.93, "O": 0.05}}}, "changes": {"from": "Ruddlesden–Popper Sr₃Ti₂O₇, stress-free", "1000 over the mean static permittivity": {"r²SCAN+rVV10": -1.4, "PBEsol": 0.9, "LDA": -9.8, "methods_agree_on_the_sign": "no"}, "the permittivity between fields of ±1 MV/cm along the most polarisable axis": {"r²SCAN+rVV10": 85.0, "PBEsol": 73.0, "LDA": 65.0, "methods_agree_on_the_sign": "yes"}, "the gap, in eV": {"r²SCAN+rVV10": 0.15, "PBEsol": 0.17, "LDA": 0.03, "HSE06": 0.16, "dielectric-dependent hybrid": 0.13, "methods_agree_on_the_sign": "yes"}}, "r²SCAN+rVV10_structure": {"cell_A": [[3.957, 3.957, 0.0], [3.961, -3.961, 0.0], [-1.979, -1.979, -10.535]], "fractional_positions": {"Ba": "0.1831 0.4975 0.3661; 0.6831 0.9975 0.3661; 0.3169 0.9975 0.6339; 0.8169 0.4975 0.6339", "Sr": "0.0000 0.4928 0.0000; 0.5000 0.9928 0.0000", "Ti": "0.4074 0.4905 0.8148; 0.0926 0.9905 0.1852; 0.9074 0.9905 0.8148; 0.5926 0.4905 0.1852", "O": "0.1605 0.2544 0.8182; 0.1577 0.7544 0.8182; 0.3144 0.5030 0.6288; 0.3423 0.2544 0.1818; 0.6577 0.2544 0.8182; 0.1856 0.0030 0.3712; 0.8144 0.0030 0.6288; 0.0000 0.0075 0.0000; 0.3395 0.7544 0.1818; 0.6605 0.7544 0.8182; 0.8423 0.7544 0.1818; 0.8395 0.2544 0.1818; 0.6856 0.5030 0.3712; 0.5000 0.5075 0.0000"}}, "notes_on_the_results": {"doubts": ["In the LDA a vibration that carries a dipole is so soft that the static permittivity along b (the most polarisable axis in PBEsol) is uncertain by more than 20%.", "The functionals differ more than twofold on the static permittivity along b (the most polarisable axis in PBEsol).", "The cell has a polar distortion in r²SCAN+rVV10 and PBEsol but not in the LDA, so their static permittivities lie on opposite sides of a polar instability.", "In r²SCAN+rVV10 and PBEsol a field of 1 MV/cm seems to switch the cell to another polarisation or form, which may even lie slightly lower, so the permittivity between the fields includes that jump, and may not be reversible.", "In r²SCAN+rVV10 and PBEsol the cell is polar, so its permittivity may be a frozen ferroelectric's, and far from that at room temperature."]}, "run_times": ["a search with the learned potential PET-MAD (24 atoms): 85 s on 16 vCPUs (Intel Xeon).", "a search with the learned potential PET-MAD (24 atoms): 151 s on 32 vCPUs (Intel Xeon).", "PBEsol relaxation in VASP, 7 runs (24 atoms): 322 to 1,185 s each on 16 vCPUs (AMD EPYC, Intel Xeon).", "PBEsol forces on displaced atoms in VASP, 3 runs (24 atoms): 860 to 1,335 s each on 16 vCPUs (AMD EPYC, Intel Xeon).", "r²SCAN+rVV10 relaxation in VASP (24 atoms): 1,826 s on 16 vCPUs (AMD EPYC).", "PBEsol permittivity and Born charges by perturbation theory in VASP, 2 runs (24 atoms): 1,447 to 1,773 s each on 16 vCPUs (AMD EPYC).", "r²SCAN+rVV10 forces on displaced atoms in VASP, 3 runs (24 atoms): 734 to 1,035 s each on 16 vCPUs (AMD EPYC).", "r²SCAN+rVV10 relaxation under constant forces in VASP, 5 runs (24 atoms): 851 to 1,568 s each on 16 vCPUs (AMD EPYC, Intel Xeon).", "r²SCAN+rVV10 levels on a fine mesh in VASP (24 atoms): 420 s on 16 vCPUs (AMD EPYC).", "PBEsol relaxation under constant forces in VASP, 2 runs (24 atoms): 391 to 930 s each on 16 vCPUs (AMD EPYC, Intel Xeon).", "PBEsol levels on a fine mesh in VASP, 2 runs (24 atoms): 115 to 206 s each on 16 vCPUs (AMD EPYC, Intel Xeon).", "LDA relaxation in VASP (24 atoms): 621 s on 16 vCPUs (AMD EPYC).", "LDA forces on displaced atoms in VASP, 2 runs (24 atoms): 337 to 941 s each on 16 vCPUs (AMD EPYC, Intel Xeon).", "LDA permittivity and Born charges by perturbation theory in VASP (24 atoms): 1,247 s on 16 vCPUs (AMD EPYC).", "LDA relaxation under constant forces in VASP (24 atoms): 540 s on 16 vCPUs (AMD EPYC).", "LDA levels on a fine mesh in VASP (24 atoms): 198 s on 16 vCPUs (AMD EPYC).", "HSE06 single point in VASP (24 atoms): 804 s on 32 vCPUs (AMD EPYC).", "dielectric-dependent hybrid single point in VASP (24 atoms): 471 s on 32 vCPUs (AMD EPYC)."]}